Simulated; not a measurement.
{"formula": "ScAlCO", "space_group": "P6_3mc", "property": "band gap", "method": {"name": "HSE06, without phonons or spin–orbit coupling, but for the values that name the coupling", "program": "dft", "known_error": "In our tests on 150 semiconductors to which it gave 1 to 4 eV, HSE06 missed the measured gap by 0.3 eV on average, and was up to about 1 eV too narrow in ionic ones."}, "structure": {"cell": {"a": 3.244, "c": 10.176}, "sites": [["Sc", "2b", "1/3", "2/3", 0], ["Al", "2a", 0, 0, 0.2167], ["C", "2b", "1/3", "2/3", 0.6381], ["O", "2a", 0, 0, 0.3932]], "relaxed_in": "r²SCAN", "starting_structure": "a calculated one from the Materials Project"}, "values": {"band_gap_eV": 2.17, "gap_type": "indirect", "valence_top_at": "Γ", "conduction_bottom_at": "M", "least_direct_gap_eV": 3.45, "least_direct_gap_at": "M", "band_gap_with_spin_orbit_eV": 2.16}, "ground_state": {"method": "r²SCAN", "program": "dft", "energy_above_hull_meV_per_atom": 0, "band_gap_eV": 1.51, "magnetic_order": "none"}, "notes_on_the_results": {"notes": ["The gap with spin–orbit coupling is HSE06's, less the 0.01 eV that the coupling takes from the gap in r²SCAN on this structure."]}, "run_times": {"this_property": ["HSE06 single point with band energies (8 atoms, 147 k-points, bands at 2 k-points): 26 s on 16 vCPUs (Intel Xeon).", "r²SCAN+SOC single point with band energies (8 atoms, 147 k-points, with a search for the band edges): 11 s on 16 vCPUs (AMD EPYC).", "Together these used 9.9 vCPU-minutes.", "Of these, the runs added for a study of the band edges with spin–orbit coupling used 2.9 vCPU-minutes."]}}